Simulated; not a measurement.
{"formula": "ZrSe3", "space_group": "P2_1/m", "property": "orbital make-up of the electronic states", "method": {"name": "r²SCAN+rVV10, with Löwdin's projections of the states", "program": "our DFT code", "known_error": "In our tests on 61 crystals, our DFT code and VASP agreed within 0.05 eV on a centre and 1 point on a share nine times in ten, but another choice of orbitals often changes a share by 10 to 60% of itself, and typically moves a centre by 0.1 eV, or by 0.3 for an early metal's d and 0.7 for a metal's p."}, "notes": ["Our DFT code projects the states on free atoms' orbitals, made orthogonal by Löwdin's method, and our own script averages over energy, so counts and shares are approximate.", "A shell's centre is the mean energy of the middle 80% of its filled states, over all its element's atoms, and its marks are the means around their 10% and 90% points. Its count includes its share of the bonds, so a formally empty shell has one too.", "Energies are from the valence-band top, and states are counted down to −17 eV. A shell may have gaps between its marks, so its centre is a mean and needn't be a level. Weight in a distant band can pull a mark far out, and the centre too.", "The shares of the highest filled and the lowest empty state are means over any states that are degenerate with them. Those within 0.3 eV can differ, since a flatter band nearby can outweigh that state.", "The rest of the states lies in shells that aren't named, such as most elements' outer s, or in no orbital, as between the atoms. Most metals' empty p shells aren't projected on, so their neighbours' counts and shares take in part of that weight.", "These states are calculated without spin–orbit coupling, which would split Se 4p."], "caution": "The crystal's structure or ground state is in some doubt; see the notes after the results.", "values": {"filled_shells": {"Zr 4d": {"electrons_per_atom": 2.8, "centre_eV": null, "lower_mark_eV": null, "upper_mark_eV": -0.9}, "Se 4p": {"electrons_per_atom": 4.3, "centre_eV": -2.81, "lower_mark_eV": -5.2, "upper_mark_eV": -0.9}}, "shares_within_0.3_eV_of_the_valence_band_top_percent": {"Se 4p": 83, "Zr 4d": 15, "the rest": 2}, "shares_within_0.3_eV_of_the_conduction_band_bottom_percent": {"Se 4p": 81, "Zr 4d": 9, "the rest": 10}, "shares_of_the_highest_filled_state_percent": {"Se 4p": 90, "Zr 4d": 8, "the rest": 1}, "shares_of_the_lowest_empty_state_percent": {"Se 4p": 81, "Zr 4d": 10, "the rest": 9}}, "structure": {"cell": {"a": 5.438, "b": 3.762, "c": 9.494, "beta": 97.56}, "sites": [["Zr", "2e", 0.2144, 0.25, 0.3435], ["Se", "2e", 0.0445, 0.25, 0.8267], ["Se", "2e", 0.6141, 0.25, 0.8326], ["Se", "2e", 0.737, 0.25, 0.4456]], "relaxed_in": "r²SCAN+rVV10", "starting_structure": "a measured one from the Crystallography Open Database"}, "ground_state": {"method": "r²SCAN+rVV10", "program": "our DFT code", "energy_above_hull_meV_per_atom": 0, "magnetic_order": "none"}, "notes_on_the_results": {"notes": ["Part of Zr 4d lies far down, among the s bands, which pull its lower mark down to −9.3 eV, and can pull its centre too, which comes out at −2.83 eV, so neither is given as a value.", "The remaining notes are on the crystal's structure and ground state.", "At its size, the gap in r²SCAN+rVV10 is typically 20 to 40% too narrow, by our tests, and can be under half the real one."]}, "run_times": {"this_property": ["Our DFT code, r²SCAN+rVV10 single point with density of states (8 atoms, 144 k-points, 990-point k-mesh for the density of states): 25 s on 16 vCPUs (Intel Xeon)."]}}